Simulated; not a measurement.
{"formula": "ZnGeO3", "space_group": "R3c", "property": "pair of antisites", "of": {"defect": "Ge and Zn on each other's sites", "charge": 0}, "method": {"name": "r²SCAN supercell, relaxed in a fixed cell", "program": "dft", "known_error": "It wasn't checked against measurement; in seven tests a larger cell changed it by up to 0.34 eV, and may change it by more where the two atoms aren't neighbours or leave their sites."}, "notes": ["Two nearby atoms of unlike elements, from among Ge and Zn, were exchanged in a supercell of 80 atoms that repeats every 10.0 Å, and all atoms were relaxed in the fixed cell.", "Only the neutral defect was calculated, though in a crystal with a gap a charged one may cost less.", "The remaining notes are on the crystal's structure and ground state.", "The gap of an oxide of Zn, Cd, In or tetravalent Sn in r²SCAN is often half the real one."], "values": {"energy_to_exchange_two_nearby_atoms_eV": 0.33}, "structure": {"cell": {"a": 5.016, "c": 13.051}, "sites": [["Zn", "6a", 0, 0, 0], ["Ge", "6a", 0, 0, 0.2238], ["O", "18b", 0.0542, 0.345, 0.2967]], "relaxed_in": "r²SCAN", "starting_structure": "a calculated one from the Open Quantum Materials Database"}, "ground_state": {"method": "r²SCAN", "program": "dft", "energy_above_hull_meV_per_atom": 81, "magnetic_order": "none"}, "notes_on_the_results": {"notes": ["The cheapest pair is Ge–Zn (2.92 Å), whose exchange takes 0.33 eV.", "The mean distance to the atoms that were nearest to each site goes from 1.91 to 2.10 Å with Zn on Ge's site (6 O, which end at 1.91 to 2.29 Å) and from 1.97 to 1.93 Å with Ge on Zn's site (3 O).", "The crystal's gap in r²SCAN is 2.46 eV, and the swap leaves no level deep in it, and no free electrons or holes.", "A learned potential (PET-OMat) gave DFT its first guesses, and found no other low minimum by pushing the atoms around this pair, leaving aside any in which it goes back. Also relaxed: Ge–Zn (2.99 Å), 0.45 eV higher; Ge–Zn (3.23 Å), 0.59 eV higher.", "The remaining notes are on the crystal's structure and ground state.", "Another structure of this formula, one from the Materials Project in space group R-3, lies 65 meV per atom below the crystal."]}, "run_times": {"this_property": ["The learned potential PET-OMat, relaxations of a supercell with an antisite pair (80 atoms, 3 defect positions): 29 s on 16 vCPUs (Intel Xeon).", "r²SCAN relaxation in a fixed cell, 4 runs (80 atoms, 2×2×2 k-mesh, 5 steps): 17 to 30 s each on 16 vCPUs (AMD EPYC), summing to 93 s.", "r²SCAN single point, 7 runs (80 atoms): from 21 s to 43 s (both of those: 2×2×2 k-mesh, spin-polarised) on 16 vCPUs (AMD EPYC), summing to 3.5 min.", "r²SCAN single point, 2 runs (10 atoms): 6 s (4×4×4 k-mesh) and 8 s (200 k-points) on 4 vCPUs (AMD EPYC).", "Together these used 90 vCPU-minutes.", "Its runs, timed or not, include those on the perfect crystal."]}}